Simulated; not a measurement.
{"formula": "HfO2", "space_group": "P4_2/nmc", "property": "quasiparticle band gap", "method": {"name": "G₀W₀ from r²SCAN, without phonons or spin–orbit coupling, but for the values that name the coupling", "program": "dft", "known_error": "In our tests on 47 oxides of early transition metals, G₀W₀ from r²SCAN was nearly always too wide: by 0.3 eV on average against ten band gaps, and by 1.2 against 37 edges of absorption. With Ti, V or Cr that is probably partly because our basis is incomplete."}, "notes": ["For the gap with spin–orbit coupling, each band edge is moved as the coupling moves it in r²SCAN.", "Excitons absorb light below this gap: by some tens of meV in a covalent semiconductor, by up to several tenths of an eV in an oxide, and by 1 to 4 eV where molecular ions or separate groups, such as NO₂⁻ or VO₄³⁻, hold them.", "The DFT code gives the quasiparticle levels, and our own scripts extrapolate them in plane waves and k-points and interpolate them onto a denser mesh of k-points."], "caution": "Some of these results are doubtful; see the notes after them.", "values": {"band_gap_eV": 6.8, "gap_type": "indirect, but nearly direct", "valence_top_at": "Z", "conduction_bottom_at": "Γ", "least_direct_gap_eV": 6.88, "least_direct_gap_at": "Γ", "numerical_error_eV": 0.07, "quasiparticle_weight_at_valence_top": 0.78, "quasiparticle_weight_at_conduction_bottom": 0.83, "gap_between_the_same_states_in_r²SCAN_eV": 5.27, "gap_between_the_same_states_with_bare_exchange_eV": 15.4, "band_gap_with_spin_orbit_eV": 6.8, "least_direct_gap_with_spin_orbit_eV": 6.88}, "measured": ["Measured on HfO2 (monoclinic, P21/c): band gap 5.7 eV.", "Measured on HfO2 (phase not stated): band gap 6.0 eV (gate dielectric).", "Measured on HfO2 (phase not stated): smallest direct gap 5.9 eV.", "Measured on HfO2 (monoclinic, P21/c): smallest direct gap 5.61 eV (powder, 300 K, diffuse reflectance)."], "structure": {"origin_choice": 2, "cell": {"a": 3.577, "c": 5.202}, "sites": [["Hf", "2a", 0.75, 0.25, 0.75], ["O", "4d", 0.25, 0.25, 0.0539]], "relaxed_in": "r²SCAN", "starting_structure": "a calculated one from the Materials Project"}, "ground_state": {"method": "r²SCAN", "program": "dft", "energy_above_hull_meV_per_atom": 48, "band_gap_eV": 5.27, "band_gap_with_spin_orbit_eV": 5.27, "magnetic_order": "none"}, "notes_on_the_results": {"notes": ["Other k-points, in another valley or along a flat band, lie so near an edge in energy that whether the gap is direct is too close to tell.", "On 64 k-points, with the screening and the empty bands cut off at 100 eV, G₀W₀'s gap is an unconverged 6.39 eV. Extrapolating the mesh, from 32 and 64 points, changes that by 0.00 eV. Extrapolating the basis, by runs with harder PAW files and cutoffs of up to 400 eV on a coarser mesh, and by a remainder that is fitted to higher cutoffs in small cells, changes it by +0.41 eV. The numerical error is about ±0.07 eV, mostly from the basis.", "Spin–orbit coupling changes r²SCAN's gap by under 0.02 eV.", "The remaining notes are on the crystal's structure and ground state.", "The crystal lies 48 meV per atom above another structure of this formula, a measured one (COD 1528988) in space group P2_1/c."]}, "run_times": {"this_property": ["G₀W₀@r²SCAN quasiparticle energies with their ground state, 6 runs (6 atoms): from 8 s (8 k-points, 189 bands, 100 eV screening cutoff) to 7.9 min (8 k-points, 1,247 bands, 400 eV screening cutoff) on 4 vCPUs (AMD EPYC), summing to 12 min.", "r²SCAN single point with band energies, 2 runs (6 atoms, 150 k-points): 2 s (bands at 5 k-points) and 4 s (bands at 1 k-point) on 4 vCPUs.", "r²SCAN+SOC single point with band energies (6 atoms, 150 k-points, with a search for the band edges): 25 s on 16 vCPUs (Intel Xeon).", "Together these used 56 vCPU-minutes."]}}